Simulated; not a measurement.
{"formula": "NiPdTeO6", "space_group": "P4_2nm", "property": "band gap", "method": {"name": "HSE06, without phonons or spin–orbit coupling, but for the values that name the coupling", "program": "dft", "known_error": "In our tests on 44 magnetic insulators of 3d metals, HSE06 missed the measured gap, mostly an edge of absorption, by 0.7 eV on average, and was usually too wide."}, "notes": ["Whether the gap is direct is judged in the zone of the magnetic cell, which is twice as large as the crystal's primitive cell and folds its bands.", "That is with the moments along c, and is only an estimate, since a magnet's band edges may be other states in the two methods.", "The remaining notes are on the crystal's structure and ground state.", "r²SCAN+U can choose the wrong magnetic order, or give one to a crystal that really has none."], "structure": {"cell": {"a": 4.581, "c": 9.201}, "sites": [["Ni", "2a", 0, 0, 0], ["Pd", "2a", 0, 0, 0.3327], ["Te", "2a", 0, 0, 0.6679], ["O", "4c", 0.1903, 0.1903, 0.5042], ["O", "4c", 0.1926, 0.1926, 0.829], ["O", "4c", 0.1997, 0.1997, 0.1664]], "relaxed_in": "r²SCAN+U (U = 2.4 eV on Ni)", "starting_structure": "a calculated one from the Alexandria database"}, "values": {"band_gap_eV": 1.86, "gap_type": "indirect", "least_direct_gap_eV": 1.92, "band_gap_with_spin_orbit_eV": 1.87, "sizes_of_the_largest_moments_within_atomic_spheres_μB": {"Ni": 1.68}}, "ground_state": {"method": "r²SCAN+U", "program": "dft", "energy_above_hull_meV_per_atom": 0, "band_gap_eV": 0.82, "band_gap_with_spin_orbit_eV": 0.84, "magnetic_order": "antiferromagnetic"}, "notes_on_the_results": {"notes": ["The gap with spin–orbit coupling is HSE06's, plus the 0.01 eV that the coupling adds to the gap in r²SCAN+U on this structure."]}, "run_times": {"this_property": ["HSE06 single point with band energies, 2 runs (36 atoms, 45 k-points, spin-polarised): 1.9 min (bands at 1 k-point) and 2.4 min (bands at 8 k-points) on 32 vCPUs (AMD EPYC)."]}}